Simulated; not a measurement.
{"series": "V on Si's site in different crystals, at a charge of −1, as a scatterer of heat", "what_changes": "the host, in order of its own conductivity", "about": "These values are gathered from the members' own records, and the series may have further members that aren't given here. A pair of members is compared in the methods that have both. The methods disagree on it if two put it in opposite orders, each by more than any stated margin, and it's otherwise too close to tell if one is within that margin. Signs are counted likewise. A percentage is null where the mean size is within the margin. Agreement between methods doesn't show that they're right.", "quantities": [{"quantity": "the thermal resistivity that 1e20 defects per cm³ add at 300 K, in m K/kW", "methods_and_checks": ["Each value is from VASP's force constants in that method, our T-matrix for one defect, and phono3py's Boltzmann equation, with our own sum over the three lowest branches. HSE06 and PBEsol take part of their force constants from r²SCAN, so the three aren't independent. Scattering by free carriers is left out, and for dopants that give them the measured added resistivity is typically four times r²SCAN's. For other impurities r²SCAN's is typically off by a factor of 1.6, either way. Both missed our pass mark of 1.5. Defects nearly always lower the conductivity, so the tally of signs says little here."], "members": [{"member": "ordered SiGe", "r²SCAN": 11.1, "HSE06": 11.0, "PBEsol": 12.9}, {"member": "Si", "r²SCAN": 6.17, "HSE06": 6.11, "PBEsol": 7.49}, {"member": "β-Si3N4", "note": "Our conductivity of pure β-Si3N4 is 1.5 to 2 times the measured one.", "r²SCAN": 6.57, "HSE06": 6.47, "PBEsol": 8.07}, {"member": "4H-SiC", "note": "It's at 2a (0, 0, 0).", "r²SCAN": 2.39, "HSE06": 2.31, "PBEsol": 2.84}], "agreement": {"all methods": {"on_each_member's_sign": {"agree": 4, "disagree": 0}, "on_each_pair's_order": {"agree": 6, "disagree": 0}}, "HSE06 against r²SCAN": {"on_each_member's_sign": {"agree": 4, "disagree": 0}, "on_each_pair's_order": {"agree": 6, "disagree": 0}, "mean_difference": -0.085, "mean_absolute_difference_as_percent_of_the_mean_size": 1.3, "mean_absolute_difference_in_changes_between_members_as_percent_of_their_mean_size": 0.5}, "PBEsol against r²SCAN": {"on_each_member's_sign": {"agree": 4, "disagree": 0}, "on_each_pair's_order": {"agree": 6, "disagree": 0}, "mean_difference": 1.27, "mean_absolute_difference_as_percent_of_the_mean_size": 19.3, "mean_absolute_difference_in_changes_between_members_as_percent_of_their_mean_size": 15.9}}}, {"quantity": "the fall in the conductivity, as a mean over directions, at 300 K with 1e20 defects per cm³, in per cent", "methods_and_checks": ["Each value is from VASP's force constants in that method, our T-matrix for one defect, and phono3py's Boltzmann equation, with our own sum over the three lowest branches. HSE06 and PBEsol take part of their force constants from r²SCAN, so the three aren't independent. Scattering by free carriers is left out, and for dopants that give them the measured added resistivity is typically four times r²SCAN's. For other impurities r²SCAN's is typically off by a factor of 1.6, either way. Both missed our pass mark of 1.5. Defects nearly always lower the conductivity, so the tally of signs says little here."], "members": [{"member": "ordered SiGe", "r²SCAN": 58.6, "HSE06": 59.5, "PBEsol": 58.1}, {"member": "Si", "r²SCAN": 49.5, "HSE06": 50.6, "PBEsol": 48.8}, {"member": "β-Si3N4", "note": "Our conductivity of pure β-Si3N4 is 1.5 to 2 times the measured one.", "r²SCAN": 57.8, "HSE06": 57.3, "PBEsol": 57.1}, {"member": "4H-SiC", "note": "It's at 2a (0, 0, 0).", "r²SCAN": 49.6, "HSE06": 51.1, "PBEsol": 54.1}], "agreement": {"margin": 1.0, "all methods": {"on_each_member's_sign": {"agree": 4, "disagree": 0}, "on_each_pair's_order": {"agree": 4, "disagree": 0, "too_close_to_tell": 2}}, "HSE06 against r²SCAN": {"on_each_member's_sign": {"agree": 4, "disagree": 0}, "on_each_pair's_order": {"agree": 4, "disagree": 0, "too_close_to_tell": 2}, "mean_difference": 0.75, "mean_absolute_difference_as_percent_of_the_mean_size": 1.9, "mean_absolute_difference_in_changes_between_members_as_percent_of_their_mean_size": 17.5}, "PBEsol against r²SCAN": {"on_each_member's_sign": {"agree": 4, "disagree": 0}, "on_each_pair's_order": {"agree": 4, "disagree": 0, "too_close_to_tell": 2}, "mean_difference": 0.65, "mean_absolute_difference_as_percent_of_the_mean_size": 3.0, "mean_absolute_difference_in_changes_between_members_as_percent_of_their_mean_size": 44.5}}}, {"quantity": "the guest's mean stiffness against being moved alone, as a change in per cent from that of the atom that it replaces", "methods_and_checks": ["Each value is from VASP's force constants in that method, our T-matrix for one defect, and phono3py's Boltzmann equation, with our own sum over the three lowest branches. HSE06 and PBEsol take part of their force constants from r²SCAN, so the three aren't independent. Scattering by free carriers is left out, and for dopants that give them the measured added resistivity is typically four times r²SCAN's. For other impurities r²SCAN's is typically off by a factor of 1.6, either way. Both missed our pass mark of 1.5."], "members": [{"member": "ordered SiGe", "r²SCAN": -7.0, "HSE06": -10.0, "PBEsol": -4.0}, {"member": "Si", "r²SCAN": -12.0, "HSE06": -15.0, "PBEsol": -10.0}, {"member": "β-Si3N4", "note": "Our conductivity of pure β-Si3N4 is 1.5 to 2 times the measured one.", "r²SCAN": -32.0, "HSE06": -32.0, "PBEsol": -31.0}, {"member": "4H-SiC", "note": "It's at 2a (0, 0, 0).", "r²SCAN": -28.0, "HSE06": -27.0, "PBEsol": -33.0}], "agreement": {"margin": 2.0, "all methods": {"on_each_member's_sign": {"agree": 4, "disagree": 0}, "on_each_pair's_order": {"agree": 5, "disagree": 0, "too_close_to_tell": 1}}, "HSE06 against r²SCAN": {"on_each_member's_sign": {"agree": 4, "disagree": 0}, "on_each_pair's_order": {"agree": 6, "disagree": 0}, "mean_difference": -1.25, "mean_absolute_difference_as_percent_of_the_mean_size": 8.9, "mean_absolute_difference_in_changes_between_members_as_percent_of_their_mean_size": 16.5}, "PBEsol against r²SCAN": {"on_each_member's_sign": {"agree": 4, "disagree": 0}, "on_each_pair's_order": {"agree": 5, "disagree": 0, "too_close_to_tell": 1}, "mean_difference": 0.25, "mean_absolute_difference_as_percent_of_the_mean_size": 13.9, "mean_absolute_difference_in_changes_between_members_as_percent_of_their_mean_size": 27.5}}}]}